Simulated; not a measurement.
{"formula": "Zr2Se3S", "space_group": "Pmn2_1", "property": "Pockels effect", "method": {"name": "r²SCAN perturbation theory for χ⁽²⁾, the Raman tensors and the Born charges, and r²SCAN+rVV10 finite displacements for the vibrations at Γ, in a clamped cell at 0 K and at low optical frequency", "program": "The DFT code, with our own scripts for combining those by Veithen, Gonze and Ghosez's formula", "known_error": "In our tests on three crystals whose gaps in r²SCAN are under 1.5 eV, CdSe's r was 0.9 times the measured one, GaAs's 1.4 times, and CuCl's had the wrong sign."}, "notes": ["r is in Voigt's notation, with x, y and z along a, b and c. Symmetry gives the entries that aren't listed, and all change sign in the inverted crystal.", "Each largest value is over all polarisations of the light and directions of the field. The field's sense, which isn't given, is the one that makes r positive, and its parts' signs follow that.", "A field E changes the refractive index n by −n³rE/2."], "caution": "The crystal's structure or ground state is in some doubt; see the notes after the results.", "values": {"largest_r_pm_per_V": 4.15, "largest_n3r_pm_per_V": 91.2, "largest_n3r_over_the_permittivity_along_the_field_pm_per_V": 7.09, "of_the_largest_r": {"light_polarised": "at θ = 38° from z and φ = 90° from x", "field": "at θ = 59° from z and φ = −90° from x", "electrons_part_pm_per_V": 1.64, "ions_part_pm_per_V": 2.51, "clamped_permittivity_along_the_field": 38.1, "vibrations_that_give_most": [{"frequency_cm-1": 121, "part_pm_per_V": 2.24, "kinetic_energy": "56% on Zr and 43% on Se"}]}, "of_the_largest_n3r": {"light_polarised": "at θ = 58° from z and φ = 90° from x", "field": "at θ = 74° from z and φ = −90° from x", "refractive_index": 2.979, "r_pm_per_V": 3.45, "electrons_part_pm_per_V": 0.82, "ions_part_pm_per_V": 2.63, "vibrations_that_give_most": [{"frequency_cm-1": 121, "part_pm_per_V": 2.31, "kinetic_energy": "56% on Zr and 43% on Se"}]}, "of_the_largest_n3r_over_the_permittivity": {"light_polarised": "along c", "field": "along c", "refractive_index": 2.341, "r_pm_per_V": 3.33, "electrons_part_pm_per_V": 3.47, "ions_part_pm_per_V": -0.14, "clamped_permittivity_along_the_field": 6.03, "vibrations_that_give_most": [{"frequency_cm-1": 225, "part_pm_per_V": 0.7, "kinetic_energy": "52% on Se, 30% on Zr and 19% on S"}, {"frequency_cm-1": 304, "part_pm_per_V": -0.53, "kinetic_energy": "66% on S and 33% on Zr"}]}, "r_pm_per_V": {"r42": 3.69, "r33": -3.33, "r51": 3.27, "r23": -0.07, "r13": -0.02}, "electrons_parts_pm_per_V": {"r42": 0.72, "r33": -3.47, "r51": 0.64, "r23": 0.34, "r13": 0.3}, "ions_parts_pm_per_V": {"r42": 2.98, "r33": 0.14, "r51": 2.63, "r23": -0.41, "r13": -0.31}, "refractive_indices_for_light_polarised": {"along a": 3.439, "along b": 3.413, "along c": 2.341}}, "structure": {"cell": {"a": 3.762, "b": 6.513, "c": 12.418}, "sites": [["Zr", "2a", 0, 0.0804, 0], ["Zr", "2a", 0, 0.4146, 0.4987], ["Se", "2a", 0, 0.4163, 0.1253], ["Se", "2a", 0, 0.7491, 0.8703], ["Se", "2a", 0, 0.75, 0.3713], ["S", "2a", 0, 0.0837, 0.6108]], "relaxed_in": "r²SCAN+rVV10", "starting_structure": "a calculated one from the Open Quantum Materials Database"}, "ground_state": {"method": "r²SCAN+rVV10", "program": "dft", "energy_above_hull_meV_per_atom": 7, "magnetic_order": "none"}, "notes_on_the_results": {"notes": ["The electrons' response keeps r²SCAN's own gap, which is about 0.8 eV on its k-mesh, though a mesh can miss the band edges. The cell is clamped, as above its acoustic resonances, so the part that a piezoelectric strain adds is left out.", "The remaining notes are on the crystal's structure and ground state.", "At its size, the gap in r²SCAN+rVV10 is typically 20 to 40% too narrow, by our tests, and can be under half the real one."]}, "run_times": {"this_property": ["r²SCAN DFPT Raman tensors and χ⁽²⁾ with their ground state (12 atoms, 48 k-points, 1,020-point k-mesh for the density and further k-points of its own for the field's response): 9.2 min on 16 vCPUs (AMD EPYC).", "r²SCAN+rVV10 finite-difference Γ-point phonons with their ground state (12 atoms, 80 k-points): 2.1 min on 16 vCPUs (AMD EPYC).", "r²SCAN DFPT permittivity and Born charges with their ground state (12 atoms, 80 k-points, 336-point k-mesh for the density and further k-points of its own for the field's response): 3.0 min on 16 vCPUs (AMD EPYC).", "Together these used 3.8 vCPU-hours."]}}